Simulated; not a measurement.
{"formula": "KPbMnCl5", "space_group": "C2/c", "property": "effective masses", "method": {"name": "r²SCAN+U+rVV10 without spin–orbit coupling or phonons, as the bare bands' conductivity masses, averaged over each edge's carriers at 300 K", "program": "The DFT code and BoltzTraP2 26.3.1"}, "notes": ["A carrier's mass is the harmonic mean over directions.", "The distance to the next band is the least at one k-point, among the states within 0.1 eV of the edge.", "Spin–orbit coupling on its heavy atoms can change the masses markedly.", "The moments are held in their order, which a real crystal may have lost at 300 K. Another order, even of nearly the same energy, can halve or double a heavy mass.", "These masses can depend strongly on the U, and with the same U two codes differed by a quarter in one of our tests. Real carriers in such a crystal may hop as small polarons, which are left out.", "Coordinates of k are in the reciprocal axes of the conventional cell.", "The remaining notes are on the crystal's structure and ground state.", "In our tests on five chlorides and bromides, the gap in r²SCAN with a U was up to 1.5 eV too narrow.", "With spin–orbit coupling a gap in r²SCAN+U+rVV10 is usually too narrow, so it needn't be nearer the real one than the gap without.", "r²SCAN+U+rVV10 can choose the wrong magnetic order, or give one to a crystal that really has none."], "caution": "Some of these results are doubtful; see the notes after them.", "values": {"electron_mass_mₑ": 3.4, "electron_masses_by_direction_mₑ": {"at 16° from the normal to the ab plane": 2.2, "at 16° from a": 4.0, "along b": 5.5}, "electron_density_of_states_mass_mₑ": 3.8, "effective_density_of_conduction_states_at_300_K_per_cm3": 1.9e+20, "conduction_bottom_at": "Γ", "distance_to_the_next_conduction_band_of_its_spin_eV": 0.1, "hole_mass_mₑ": 2.6, "hole_masses_by_direction_mₑ": {"along c": 1.0, "normal to the bc plane": 8.6, "along b": 15}, "hole_density_of_states_mass_mₑ": 3.7, "effective_density_of_valence_states_at_300_K_per_cm3": 1.8e+20, "valence_top_at": "zone-boundary point k = (0, 1, 0)", "distance_to_the_next_valence_band_of_its_spin_eV": 0.19}, "structure": {"cell": {"a": 8.909, "b": 12.293, "c": 9.737, "beta": 112.25}, "sites": [["K", "4e", 0, 0.3575, 0.25], ["Pb", "4a", 0, 0, 0], ["Mn", "4e", 0, 0.6831, 0.25], ["Cl", "4e", 0, 0.1102, 0.25], ["Cl", "8f", 0.1368, 0.2064, 0.6364], ["Cl", "8f", 0.1657, 0.4327, 0.9455]], "relaxed_in": "r²SCAN+U+rVV10 (U = 1.7 eV on Mn)", "starting_structure": "a calculated one from the Alexandria database"}, "ground_state": {"method": "r²SCAN+U+rVV10", "program": "dft", "energy_above_hull_meV_per_atom": 87, "magnetic_order": "antiferromagnetic"}, "notes_on_the_results": {"on_the_method": {"known_error": "We have no test on magnets or on bands as narrow as its electrons', whose masses depend strongly on the functional and the U, and whose real carriers often hop as small polarons."}}, "run_times": {"this_property": ["r²SCAN+U+rVV10 single point with band energies, 5 runs (16 atoms, 84 k-points, spin-polarised): from 23 s (bands at 39 k-points) to 3.5 min (bands at 320 k-points) on 16 vCPUs, summing to 7.5 min.", "BoltzTraP2, band interpolation and Boltzmann transport (16 atoms, 12 bands, 455 irreducible k-points): 8 s on 4 vCPUs (AMD EPYC).", "Together these used 2.0 vCPU-hours."]}}